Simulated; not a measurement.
{"formula": "Re4Al11", "space_group": "P-1", "property": "optical response and colour of a metal", "method": {"name": "r²SCAN", "program": "dft", "known_error": "In our tests on 21 metals, its reflectance near 633 nm missed the measured one by 4 percentage points in the median, but by 19 to 28 in copper, TiN and AuAl₂, and in an earlier test by 38 in VN."}, "notes": ["The spectrum is that of independent particles, without local fields or spin–orbit coupling. The free electrons' damping isn't calculated, but taken as 0.1 eV. The transitions between bands are smeared by 0.1 eV, and their lifetimes, which would smooth peaks and dips, are left out.", "A reflectance is a flat surface's at normal incidence, and the colour is that of its mirror reflection in daylight. They and ε are means over polarisations. The film is free-standing and has that mean ε, and the sunlight is AM1.5G. The sphere is far smaller than the wavelength, and a value for a range is a mean over photon energy.", "The lowest plasmon is taken as the first energy at which ε₁ rises through zero with an ε₂ under 2, or under 5 if that zero is sharp. The strongest peak of energy loss can lie far higher. Over 8 eV ε₁ often grazes zero, so the plasmon can be many eV wide, and another zero could have counted. Its energy hasn't been tested against measurement."], "structure": {"cell": {"a": 5.13, "b": 5.168, "c": 8.94, "alpha": 90.78, "beta": 104.86, "gamma": 99.12}, "sites": [["Re", "2i", 0.1567, 0.2776, 0.6041], ["Re", "2i", 0.389, 0.3378, 0.1311], ["Al", "1a", 0, 0, 0], ["Al", "2i", 0.0957, 0.4946, 0.8724], ["Al", "2i", 0.2091, 0.0523, 0.3358], ["Al", "2i", 0.2546, 0.7972, 0.6378], ["Al", "2i", 0.3176, 0.559, 0.3779], ["Al", "2i", 0.4644, 0.1449, 0.8717]], "relaxed_in": "r²SCAN", "starting_structure": "a calculated one from the Materials Cloud three-dimensional crystals database, as copied in the data set Massive Atomic Diversity"}, "values": {"unscreened_plasma_energy_of_free_electrons_eV": 1.67, "least_unscreened_plasma_energy_over_polarisations_eV": 1.2, "polarisation_of_plasmon_and_onset": "in the direction in which the crystal conducts best", "lowest_plasmon_eV": 20.14, "interband_onset_eV": null, "reflectance_percent": {"450 nm": 48, "550 nm": 47, "633 nm": 45, "650 nm": 45}, "permittivity_at_633_nm": {"ε1": 22, "ε2": 10}, "interband_ε2": {"0.5 eV": 6.9, "0.75 eV": 5.1, "1 eV": 5.1, "1.25 eV": 5.3, "1.5 eV": 5.7, "2 eV": 11, "3 eV": 17, "5 eV": 19}, "colour_CIELAB": {"L*": 74, "a*": -2, "b*": -1, "C*": 2}, "sunlight_absorbed_by_an_opaque_piece_percent": 57, "daylight_through_a_10_nm_film_percent": 23, "width_of_hyperbolic_range_eV": 0.0, "absorption_of_a_small_sphere_in_water_um2_per_um3": {"400 to 700 nm": 5.6, "700 to 1350 nm": 1.5}, "mean_interband_ε2_from_800_to_2500_nm": 5.4}, "ground_state": {"method": "r²SCAN", "program": "dft", "energy_above_hull_meV_per_atom": 0, "magnetic_order": "none"}, "notes_on_the_results": {"notes": ["The free electrons' plasma energy is 1.67 eV (1.9 at 30° from c, 1.8 at 40° from b and 1.2 at 43° from a). The plasmon is given for light polarised in the direction in which the crystal conducts best. That polarisation's ε₁ first rises through zero at 0.32 eV, but with an ε₂ of 22 that is too damped to count as a plasmon. The lowest zero that is sharp, or has little loss, is the plasmon at 20.14 eV.", "Up to 8 eV, the mean ε₂ of the transitions between bands has local peaks of 7.3 at 0.5 eV and 20 at 4.6 eV. For light polarised in the direction in which the crystal conducts best, the ε₂ of the transitions between bands is already over 1 at 0.3 eV, the lowest energy that is looked at, so no onset is given. A clear window, in which it stays under 1 just above the plasmon, is looked for only where the plasmon lies under 5 eV.", "At 633 nm, depending on the polarisation, the reflectance runs from 40 to 48%, a contrast of 8 points.", "The absorption of a small sphere of it in water has no strong, clear peak between 0.5 and 5 eV, but rises to 28 μm² per μm³ by 5 eV. The sphere's plasmon needs ε₁ near −3.5 and a small ε₂.", "From 5.01 eV to 5.23 eV, ε₁ is negative for one polarisation and positive for another, and that is the widest of several such stretches. But to count as hyperbolic it has to be larger in size than ε₂ in both, and no such range is 0.05 eV wide. Within that stretch it comes nearest at 5.16 eV, where ε is −0.55 + 17i at 37° from b and 0.59 + 18i at 29° from a."]}, "run_times": {"this_property": ["r²SCAN single point with independent-particle optics (15 atoms, 320 k-points, 89 empty bands): 21 min on 16 vCPUs (AMD EPYC)."]}}